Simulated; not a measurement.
{"formula": "Zn2CrF6", "space_group": "P2_1/c", "property": "a calculation that gave no result", "of": {"calculation": "magnetocrystalline anisotropy", "settings": {"functional": "r2SCAN", "self-consistent": false}}, "method": {"name": "magnetocrystalline anisotropy, for the crystal as relaxed in r²SCAN+U (U = 1 eV on Cr)", "program": "dft"}, "notes": ["The remaining notes are on the crystal's structure and ground state.", "In our tests on five chlorides and bromides, the gap in r²SCAN with a U was up to 1.5 eV too narrow. We have tested no fluoride, whose gap may be several eV too narrow.", "r²SCAN+U can choose the wrong magnetic order, or give one to a crystal that really has none."], "caution": "The crystal's structure or ground state is in some doubt; see the notes after the results.", "structure": {"cell": {"a": 5.359, "b": 4.705, "c": 10.171, "beta": 118.19}, "sites": [["Zn", "4e", 0.3223, 0.0329, 0.8145], ["Cr", "2a", 0, 0, 0], ["F", "4e", 0.0043, 0.2079, 0.1752], ["F", "4e", 0.3337, 0.1901, 0.0047], ["F", "4e", 0.3623, 0.7227, 0.1754]], "relaxed_in": "r²SCAN+U (U = 1 eV on Cr)", "starting_structure": "a calculated one from the Alexandria database"}, "ground_state": {"method": "r²SCAN+U", "program": "dft", "energy_above_hull_meV_per_atom": 80, "magnetic_order": "ferromagnetic", "kind_of_order_is_decided_in_this_method": false}, "notes_on_the_results": {"notes": ["The anisotropy is not settled, since second variation comes out unstable, and self-consistent runs alone aren't made for an order of so low a symmetry. The finest k-mesh has 64 points, with a smearing of 0.05 eV. An unstable response may be the method's fault, or the calculated collinear order may be no minimum.", "The remaining notes are on the crystal's structure and ground state.", "The magnetic order is undecided, since the lowest states are too close to rank with confidence.", "The gap depends on the order: in r²SCAN+U and on the same k-points, another state, with opposed spins and no net moment, has a gap that is 0.06 eV wider."]}, "run_times": {"this_calculation": ["r²SCAN single point with force-theorem magnetic anisotropy, stopped by an error, 3 runs (18 atoms, 48 k-points, spin-polarised): 27 to 57 s each on 16 vCPUs (AMD EPYC), summing to 1.9 min.", "r²SCAN single point, 2 runs (18 atoms, spin-polarised): 47 s (48 k-points) and 61 s (64 k-points) on 4 vCPUs (AMD EPYC).", "pymatgen, Ewald sums of magnetic dipoles: 1 s on 4 vCPUs (AMD EPYC).", "Together these used 38 vCPU-minutes."]}}